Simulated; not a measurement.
{"formula": "NbFe4Zn", "space_group": "F-43m", "property": "magnetic ground state among collinear orders", "method": {"name": "r²SCAN", "program": "dft", "known_error": "On metals of V to Ni other than oxides and halides in our tests, it told rightly whether a magnet has a net moment or is an antiferromagnet in 82 of 96, made strong magnets' net moments 14% too large on average, and gave moments to 13 of 22 that have no magnetic order. Its competing phases and elements may have used one too. Put on one zero, their energies agreed within 0.13 meV per atom in nine of ten, but about one magnetic run in fifty ended in another state."}, "notes": ["The moments are spins alone, and a site's is that within a sphere whose radius is about 0.4 of its atom's shortest bond.", "The polarisation is averaged over about 0.1 eV.", "Moments that are too large can reverse the polarisation's sign, as they do in iron.", "r²SCAN puts the magnetic metals Cr, Fe and Co too low in energy beside many of their compounds, so one that has been made can seem unstable, most of all where that element is among its competing phases.", "In our tests r²SCAN made most magnetic metals' net moments too large, a few by over half. A weak moment can be several times too large, and even a large one may not be real."], "caution": "Some of these results are doubtful; see the notes after them.", "values": {"magnetic_order": "ferrimagnetic", "kind_of_order_is_decided_in_this_method": true, "net_moment_μB_per_formula_unit": 7.17, "magnetisation_T": 1.08, "site_moments_μB": {"Nb": -1.03, "Fe": 2.27, "Zn": -0.1}, "spin_polarisation_at_fermi_level_percent": 32, "list_of_orders": [{"order": "the ground state's order (spins opposed in none of the Fe–Fe pairs at 2.38 Å, none at 2.40 Å and all of the Fe–Nb pairs at 2.80 Å)", "energy_meV_per_magnetic_atom": 0}, {"order": "spins opposed in half of the Fe–Fe pairs at 2.38 Å, none at 2.40 Å and 3/4 of the Fe–Nb pairs at 2.80 Å (0.4 μB on Nb)", "energy_meV_per_magnetic_atom": 124}, {"order": "spins opposed in 2/3 of the Fe–Fe pairs at 2.38 Å and none at 2.40 Å (no moment on Nb)", "energy_meV_per_magnetic_atom": 176}]}, "structure": {"cell": {"a": 6.761}, "sites": [["Nb", "4a", 0, 0, 0], ["Fe", "16e", 0.6243, 0.6243, 0.6243], ["Zn", "4c", 0.25, 0.25, 0.25]], "relaxed_in": "r²SCAN", "starting_structure": "a calculated one from the Open Quantum Materials Database"}, "ground_state": {"method": "r²SCAN", "program": "dft", "energy_above_hull_meV_per_atom": 71}, "notes_on_the_results": {"notes": ["By their coarse meshes of k-points, the list's energies can be several meV off.", "This is the lowest state found from 15 collinear starts. The list's distances and energies, per Fe, are from rougher runs with fewer k-points, on the structure relaxed from parallel spins. Some spins of a parallel start turned over by themselves, so there is no relaxed parallel state to compare with. The list leaves out further states, from +234 up."]}}